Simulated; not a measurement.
{"formula": "CeCo3B2", "space_group": "P6/mmm", "property": "relaxed structure and ground state", "method": {"name": "rVV10", "program": "VASP 6.6.1", "in_general": "The crystal is relaxed with density functional theory in VASP, a plane-wave PAW code, using rVV10, a nonlocal van der Waals functional, with spin. DFT starts from a learned potential's guess (PET-MAD or PET-OMat) where that lies near the starting structure, and from the starting structure too where the guess goes far. A few collinear magnetic orders are tried wherever a moment survives, and the relaxation keeps the starting symmetry unless such an order lowers it. All this is at 0 K, for perfectly ordered crystals, without zero-point energy, spin–orbit coupling or a Hubbard U. VASP gives the energies, forces and stresses, and our own optimiser moves the atoms and the cell, with the stress corrected for the finite cutoff."}, "notes": ["Ce's 4f electrons are in the valence. Functionals often place such levels poorly, and we haven't tested rVV10 on them."], "values": {"volume_Å3_per_atom": 11.28, "density_g_per_cm3": 8.31, "formation_energy_eV_per_atom": -0.446, "band_gap_eV": 0.0, "magnetic_order": "none"}, "structure": {"cell": {"a": 5.071, "c": 3.038}, "sites": [["Ce", "1a", 0, 0, 0], ["Co", "3g", 0.5, 0, 0.5], ["B", "2c", "1/3", "2/3", 0]], "relaxed_in": "rVV10", "starting_structure": "a measured one from the Crystallography Open Database", "before_relaxation": {"space_group": "P6/mmm", "cell": {"a": 5.061, "c": 3.038}, "sites": [["Ce", "1a", 0, 0, 0], ["Co", "3g", 0.5, 0, 0.5], ["B", "2c", "1/3", "2/3", 0]]}}, "measured": ["Measured at an unlisted temperature: a = 5.061 Å and c = 3.038 Å (Monatshefte für Chemie 104, 1623, 1973; COD 1510931). The relaxed volume is 0.4% larger."], "notes_on_the_results": {"notes": ["Relaxed CeCo₃B₂: space group P6/mmm, 6 atoms in the primitive cell, 11.28 Å³ per atom, 8.31 g/cm³", "Neighbours: Ce has 6 B at 2.93 Å, 12 Co at 2.96 Å and 2 Ce at 3.04 Å. Co has 4 B at 2.11 Å, 4 Co at 2.54 Å and 4 Ce at 2.96 Å. B has 6 Co at 2.11 Å and 3 Ce at 2.93 Å [BCo₆Ce₃ tricapped trigonal prism].", "Formation energy: −0.446 eV per atom, from fcc Ce (space group Fm-3m), ferromagnetic hcp Co (space group P6_3/mmc) and α-rhombohedral B (space group R-3m).", "Magnetism: no moments. No lower state came from starting with parallel or opposed spins.", "Band gap (rVV10): none, so it is a metal. The density of states at the Fermi level, averaged over about 0.1 eV, is 0.49 per eV per atom."]}, "run_times": {"this_calculation": ["VASP, rVV10 single point, 17 runs: from 85 s (6 atoms, 528 k-points, light settings) to 20 min (6 atoms, 539 k-points, spin-polarised, light settings) on 16 vCPUs, summing to 2.1 h.", "The learned potential PET-OMat, finite-difference Hessian to precondition DFT's relaxation (6 atoms): 9 s on 4 vCPUs (Intel Xeon).", "VASP, rVV10 relaxation (6 atoms, 360 k-points, 3 steps): 3.9 min on 16 vCPUs (AMD EPYC).", "VASP, rVV10 single point with band energies (6 atoms, 832 k-points, bands at 168 k-points): 6.1 min on 16 vCPUs (AMD EPYC).", "Together these used 36 vCPU-hours."]}}